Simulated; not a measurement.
{"formula": "KSbP2Se6", "space_group": "P2_1", "property": "refractive index and optical absorption", "method": {"name": "r²SCAN+rVV10 by independent particles, moved to HSE06's gap, without excitons, local fields, phonons or spin–orbit coupling", "program": "dft", "known_error": "In our tests on 54 crystals with direct gaps over 1.2 eV, it missed the refractive index measured below the gap by 3% on average, while Abbe numbers were about a quarter too high, and absorption near the edge was often only half the measured."}, "notes": ["If p, d or f levels of Sb form a band edge, spin–orbit coupling mixes them, which can brighten a weak or forbidden transition, though not one that parity forbids, and can shrink the spread between polarisations.", "The onsets share the error of HSE06's gap. In our tests on 150 semiconductors to which it gave 1 to 4 eV, HSE06 missed the measured gap by 0.3 eV on average, and was up to about 1 eV too narrow in ionic ones.", "Coordinates of k are in the reciprocal axes of the conventional cell.", "The remaining notes are on the crystal's structure and ground state.", "The gap in r²SCAN+rVV10 is typically 20 to 30% too narrow, by our tests."], "structure": {"cell": {"a": 6.887, "b": 7.966, "c": 10.01, "beta": 91.14}, "sites": [["K", "2a", 0.1908, 0, 0.0034], ["Sb", "2a", 0.3165, 0.7153, 0.4862], ["P", "2a", 0.1917, 0.2957, 0.323], ["P", "2a", 0.2985, 0.5069, 0.1932], ["Se", "2a", 0.0795, 0.7034, 0.7617], ["Se", "2a", 0.0854, 0.7039, 0.2268], ["Se", "2a", 0.1547, 0.4146, 0.5245], ["Se", "2a", 0.3346, 0.4134, -0.0036], ["Se", "2a", 0.417, 0.0978, 0.3225], ["Se", "2a", 0.4352, 0.0854, 0.6929]], "relaxed_in": "r²SCAN+rVV10", "starting_structure": "a measured one from the Crystallography Open Database"}, "values": {"refractive_index_at_long_wavelengths": 2.73, "electronic_permittivity": 7.45, "refractive_index_at_589_nm": 3.04, "refractive_index_at_589_nm_by_polarisation": {"along b": 2.95, "at 22° from a": 3.01, "at 24° from c": 3.17}, "birefringence_at_long_wavelengths": 0.191, "birefringence_at_589_nm": 0.224, "abbe_number": null, "onset_of_direct_absorption_at_1_per_μm_eV": 2.69, "onset_above_band_gap_eV": 0.1, "onset_of_direct_absorption_at_10_per_μm_eV": 2.9, "direct_absorption_at_589_nm_per_μm": 0, "efficiency_of_an_ideal_solar_cell_0.5_μm_thick_by_direct_absorption_percent": 8.6}, "ground_state": {"method": "r²SCAN+rVV10", "program": "dft", "energy_above_hull_meV_per_atom": 0, "magnetic_order": "none"}, "notes_on_the_results": {"notes": ["Every transition is moved up by 0.52 eV, which makes the least direct gap 2.62 eV, as in HSE06. The band gap in HSE06 is 2.58 eV, and without phonons nothing is absorbed between the two.", "The transition across r²SCAN+rVV10's least direct gap, at the zone-boundary point k = (0.5, 0, 0), is weak: its Kane energy 2|p|²/m is 0.05 eV, as a mean over polarisations. The first transition at that point whose mean Kane energy is 1 eV or more lies 1.20 eV higher.", "Some polarisation reaches 1 per μm at 2.66 eV, and at 2.76 eV all of them do, a spread of 0.09 eV. The first polarisation lies at 6° from a and the last nearly perpendicular to the ab plane, 88° apart.", "Up to 10 eV, the mean ε₂, smoothed, has peaks of 12 at 4.3 eV and 6.5 at 8.2 eV.", "The mean index rises by 0.3607 from 656 to 486 nm, for an Abbe number of 5.7, which doesn't count, since the crystal absorbs at or near those wavelengths.", "Sunlight (AM1.5G) offers 5.2 mA/cm² above the band gap of 2.58 eV, of which a film 500 nm thick on a mirror, with no reflection at its front, absorbs 4.1. With only the radiative loss of a perfect absorber with that gap, a film's efficiency would be 8.6%.", "Spin–orbit coupling, which is left out, narrows the band gap by 0.10 eV, but hardly changes the least direct one."]}, "run_times": {"this_property": ["HSE06 single point with band energies (20 atoms, 24 k-points, bands at 6 k-points): 86 s on 32 vCPUs (Intel Xeon).", "r²SCAN+rVV10 single point with independent-particle optics, 2 runs (20 atoms, 36 k-points): 36 s (1 k-point for the optics, 37 empty bands) and 7.8 min (98 empty bands) on 16 vCPUs (AMD EPYC).", "Together these used 3.0 vCPU-hours."]}}